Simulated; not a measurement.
{"formula": "Pd8ZnSi2", "space_group": "C2/m", "property": "plasma frequency and Fermi velocity", "method": {"name": "r²SCAN", "program": "The DFT code and BoltzTraP2 26.3.1", "known_error": "In our tests on 28 metals, its plasma frequencies missed the measured ones by 13% in the median and were mostly too high, most of all in the magnets Fe and FeSn, at 1.7 and 2.6 times the measured."}, "notes": ["BoltzTraP2 interpolated the bands from 2731 irreducible k-points. The sums over the Fermi surface are at 300 K, without spin–orbit coupling. The plasma frequency is Drude's, unscreened. All electrons are taken to have one mean free path λ, which isn't calculated. Correlations that make electrons heavier are left out."], "structure": {"cell": {"a": 14.501, "b": 3.932, "c": 5.963, "beta": 109.39}, "sites": [["Pd", "4i", 0.0951, 0, 0.4732], ["Pd", "4i", 0.1752, 0, 0.9631], ["Pd", "4i", 0.3017, 0, 0.6886], ["Pd", "4i", 0.4687, 0, 0.2357], ["Zn", "2a", 0, 0, 0], ["Si", "4i", 0.3176, 0, 0.3061]], "relaxed_in": "r²SCAN", "starting_structure": "a calculated one from the Alexandria database"}, "values": {"plasma_frequency_eV": 4.75, "rms_fermi_velocity_1e5_m_per_s": 5.78, "resistivity_times_mean_free_path_1e-16_ohm_m2": 13.3, "lowest_plasma_frequency_eV": 4.55, "highest_plasma_frequency_eV": 4.89, "resistivity_times_mean_free_path_along_best_axis_1e-16_ohm_m2": 12.8, "resistivity_times_mean_free_path_along_worst_axis_1e-16_ohm_m2": 13.8}, "ground_state": {"method": "r²SCAN", "program": "dft", "energy_above_hull_meV_per_atom": 46, "magnetic_order": "none"}, "notes_on_the_results": {"notes": ["The plasma frequency is 4.89 eV along b, 4.82 at 13° from the normal to the bc plane and 4.55 at 13° from c, with a root mean square of 4.75. On their own k-mesh, these sums have 0.38 states per eV and atom at the Fermi level.", "The resistivity times λ is 12.8 × 10⁻¹⁶ Ω m² along b, 13.3 at 22° from [101] and 13.8 at 25° from [10−1], with a harmonic mean of 13.3."]}, "run_times": {"this_property": ["r²SCAN single point with band energies, 9 runs (11 atoms, 336 k-points): from 13 s (bands at 128 k-points) to 29 s (bands at 910 k-points) on 16 vCPUs (AMD EPYC), summing to 3.5 min.", "BoltzTraP2, band interpolation and Boltzmann transport, 4 runs (11 atoms, 5 bands): from 8 s (128 irreducible k-points) to 57 s (2,731 irreducible k-points) on 4 vCPUs (AMD EPYC), summing to 87 s.", "Together these used 62 vCPU-minutes."]}}